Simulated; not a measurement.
{"property": "capture of carriers at a defect's level", "host": "monoclinic HfO₂", "formula": "HfO2", "space_group": "P2_1/c", "defect": "Cd on a site of Hf", "symbol": "Cd_Hf", "level": "(+2/+1)", "series": ["Capture at the levels of Cd_Hf in monoclinic HfO₂", "Capture at the (+2/+1) level of Cd_Hf in monoclinic HfO₂, alone and with a neighbouring defect", "Capture at the (+2/+1) level of defects on a site of Hf in monoclinic HfO₂", "Capture at the (+2/+1) level of Cd on a cation's site, in several hosts"], "method": "Every value is calculated by DFT, and not measured, in our plane-wave PAW DFT code. Each is under its method's name: the screened hybrid HSE06; DD-r²SCAN, which is r²SCAN with a share of 1/ε∞ = 0.22 of unscreened exact exchange; the middle-range hybrid HISS; or plain r²SCAN, whose gap is too narrow. The cell has 144 sites, on r²SCAN's lattice, with one mean-value k-point and smooth cutoffs centred on 510 eV (HSE06 and HISS) and 540 eV (DD-r²SCAN and r²SCAN). Each charge's start came from a search of many sites, shapes and spins in r²SCAN and HSE06. HSE06 relaxed those starts. To find two states that a downhill path joins, one charge's structure is then given the other charge and relaxed. Each method relaxed both states at those spins, and followed each along the line through the minima, with closed shells kept unpolarised. Lower electronic states were searched for at both minima's structures, and not at the other points. The points take a looser SCF tolerance than the default, which moved a test's energy by under 0.2 meV. Where the carrier leaves its orbital on the defect, the difference of the two curves is extended as a straight line. Levels have Kumagai and Oba's correction (Phys. Rev. B 89, 195205), and count from that method's own band edges. The ions beyond the cell are added, as a second vibration that a point charge displaces, to the relaxation energies, Huang–Rhys factors, light, barriers and cross-sections. Cross-sections follow Alkauskas, Yan and Van de Walle (Phys. Rev. B 90, 075202), on each method's anharmonic curves. All take HSE06's electron–phonon coupling with the bands within 26 meV of the edge, uncorrected for the cell's charge, and a point charge's Sommerfeld factor at HSE06's harmonic mean mass. That analysis is by our own code. There is no spin–orbit coupling, dispersion term, vibrational entropy or narrowing of the gap by vibrations.", "lab_check": {"result": "This kind missed most of the marks that were set before it was compared with measurements. Only its levels passed. The figures are HSE06's, mostly for Si, Ge and GaN, and no gate oxide or silicon nitride was checked.", "levels": "Passed in HSE06 and DD-r²SCAN, and missed in the other two. 55 of 57 were found, and missed by 0.13 eV on average (10% of the gap), and by up to 0.67. DD-r²SCAN's missed by 0.13, HISS's by 0.18 and r²SCAN's by 0.28. Differences within a host missed by 0.14 eV, which is 90% of their mean size, though those over 0.2 eV had the right sign in 93% of pairs. The only three in oxides (Ga₂O₃ and ZnO) were all about 0.4 eV too shallow (34 to 71% of their depth). HSE06's gaps of GaN and AlN are 8% too narrow, and the other hybrids' 5 to 16% too wide. Oxides' gaps may be further off.", "relaxation_energies": "Missed. 20 were too large by 0.17 eV on average (53% of the measured mean), as an offset and not a factor, and the other hybrids' were larger still. In GaN about 0.07 eV of that comes from how the measured ones are defined. Changes within a host were good to 28%, and those over 0.1 eV had the right sign in 96% of pairs. Ten phonon energies were 37% too low, largely as they leave out the ions beyond the cell.", "light": "Missed. All 16 energies were too low, by 0.45 eV on average (17%; DD-r²SCAN's missed by 12% and HISS's by 11%) and by up to 1.3 in ZnO, though changes over 0.2 eV within a host all had the right sign. Ten widths in GaN were within 11% on average, but their order was unreliable.", "cross_sections": "Missed badly. 30 of 44 got a value. The 16 that release under three times their relaxation energy were off by a median factor of 10, and by up to 10⁵. The other 14 were off by a median factor of about 6,000, and by up to 10¹⁰ or more, nearly all too low, as were all 7 at attractive centres.", "barriers": "Missed. The cross-sections' own had a value for only 11, which missed by 0.02 eV on average, or as much as their size. Of the 16 classical barriers on the curves, 8 were under 0.1 eV, and the rest were 0.12 to 2.3 eV. So a high barrier or a small cross-section here doesn't show that the real capture is slow."}, "known_error": "A random sample, of 69 levels of 25 defects, was repeated in HSE06 in a cell about twice as large, at one k-point. In gaps over 2 eV the levels moved by 0.3% of the gap on average, the relaxation energies by 1.5% of their mean and the barriers by 5% of theirs. In narrower gaps those were 1.3%, 7% and 27%, the last mostly in a few cases. Cross-sections typically moved under twofold, but at worst by over 10⁵ (in Ge). By the later, fuller set of those repeats, about one in nine distances between the minima, and one in seven Huang–Rhys factors, moved by 10% or more. Searching 26 crossings in all coordinates changed their barriers by about 20% of their mean, and lowered 5 by over 0.1 eV. In a small cell, VASP's HSE06 repeated 172 sums of the two relaxation energies to 0.3% of their mean in the wider gaps, and to 0.5% in the narrower. In one more it ended in another electronic state, and was 55% higher. A barrier that rests on an extended curve is rough. Searching 47 defects again, with three times the random moves, found a state that was over 0.1 eV lower at 5 of their 154 stable charges (3%), all in oxides.", "definitions": "Q is the mass-weighted distance along the straight line from the higher charge's minimum (x = 0) to the lower's (x = 1). A charge's relaxation energy is its energy at the other's structure above its own minimum. Its phonon energy is from the cell's curvature along Q about that minimum, and its Huang–Rhys factor counts the phonons in its relaxation. A barrier on the curves is the least classical energy at which the two states meet, with the carrier at its band's edge. Tunnelling or a crossing off the line can make a real activation energy far lower, and a repulsive centre's field adds to it. Marcus's is (released − λ)²/4λ, for the mean relaxation energy λ, where the two are within twofold. A capture is inverted if it releases more than the final charge's relaxation energy. Light's energies are vertical ones, between the level and that band's edge. They're given where they lie in the gap and both charges keep the carrier on the defect, and don't show that it glows. A width is at half height, for a Gaussian. It takes one vibration along the line for all those in the cell, and so is narrower than they would give wherever soft and stiff ones both take part. A cross-section is for direct capture by many phonons alone, into one final structure, and is the coefficient over √(3kT/m), with the density-of-states mass. It leaves out capture through excited or hydrogen-like states, other vibrations, Auger capture and light, so a real one can be far larger. The carrier is taken to be in its band, though many oxides trap holes by themselves. A host's atom between the sites, with an empty site beside it, has sometimes just swung aside by about 1 Å, with its bonds whole. A small v is a vacancy.", "notes_with_values_in_HSE06_unless_they_name_another_method": ["In this host HSE06 traps a hole with no defect, about 0.11 eV from its band's edge. So a defect binds one only by as much as its level is deeper than that.", "Some of these results are doubtful; see the notes after them."], "band_gap_eV": {"HSE06": 5.72, "DD-r²SCAN": 6.58, "HISS": 6.58, "r²SCAN": 4.59}, "level_above_valence_band_eV": {"HSE06": 0.23, "DD-r²SCAN": 0.73, "HISS": 0.79, "r²SCAN": -0.21}, "distance_between_the_minima_u½Å": {"HSE06": 3.17, "DD-r²SCAN": 3.35, "HISS": 3.51, "r²SCAN": 0.66}, "longest_move_of_an_atom_Å": {"HSE06": 0.14, "DD-r²SCAN": 0.15, "HISS": 0.17, "r²SCAN": 0.02}, "part_of_each_relaxation_energy_from_ions_beyond_the_cell_eV": 0.28, "states": [{"charge": 2, "net_spin_μB": 2, "structure_in_HSE06": "One Cd lies on a 7-fold site of Hf, with 6 O at 2.17 to 2.30 Å. Of the host's other atoms, these have drawn together: O–O from 2.79 to 1.45 Å.", "relaxation_is_a_rough_one_from_an_extended_curve_in": "HSE06 and DD-r²SCAN", "relaxation_energy_eV": {"HSE06": 0.98, "DD-r²SCAN": 1.1, "HISS": 1.26, "r²SCAN": 0.31}, "phonon_energy_meV": {"HSE06": 25, "DD-r²SCAN": 26, "HISS": 27, "r²SCAN": 24}, "Huang_Rhys_factor": {"HSE06": 31.0, "DD-r²SCAN": 35.0, "HISS": 40.0, "r²SCAN": 4.6}}, {"charge": 1, "net_spin_μB": 1, "structure_in_HSE06": "One Cd lies on a 7-fold site of Hf, with 6 O at 2.12 to 2.37 Å. Of the host's other atoms, these have drawn together: O–O from 2.79 to 1.45 Å.", "relaxation_energy_eV": {"HSE06": 1.11, "DD-r²SCAN": 1.25, "HISS": 1.4, "r²SCAN": 0.33}, "phonon_energy_meV": {"HSE06": 29, "DD-r²SCAN": 29, "HISS": 30, "r²SCAN": 29}, "Huang_Rhys_factor": {"HSE06": 32.0, "DD-r²SCAN": 36.0, "HISS": 41.0, "r²SCAN": 4.9}}], "electron_capture": {"reaction": "Cd_Hf(+2) + e⁻ → Cd_Hf(+1)", "centre": "attractive", "energy_released_eV": {"HSE06": 5.49, "DD-r²SCAN": 5.85, "HISS": 5.79, "r²SCAN": 4.79}, "barrier_rests_on_an_extended_curve_in": "HSE06, DD-r²SCAN, HISS and r²SCAN", "barrier_on_the_curves_eV": {"HSE06": "over 2.5", "DD-r²SCAN": "over 2.5", "HISS": "over 2.5", "r²SCAN": "over 2.5"}, "Marcus's_barrier_eV": {"HSE06": "over 2.5", "DD-r²SCAN": "over 2.5", "HISS": "over 2.5", "r²SCAN": "over 2.5"}, "emitted_light_eV": {"HSE06": 4.38, "DD-r²SCAN": 4.6, "HISS": 4.39, "r²SCAN": 4.47}, "its_width_at_0_K_eV": {"HSE06": 0.47, "DD-r²SCAN": 0.49, "HISS": 0.53, "r²SCAN": 0.37}, "doubts_on_the_cross_section": "In HSE06 the capture releases over three times its relaxation energy, where one vibration gives far too little, and other routes usually take over. An attractive centre often captures much faster through its hydrogen-like states.", "direct_multiphonon_cross_section_at_300_K_cm²": {"HSE06": "under 1e-24", "DD-r²SCAN": "under 1e-24", "HISS": "under 1e-24", "r²SCAN": "under 1e-24"}, "in_HSE06": {"coupling_eV_per_u½Å": 0.015, "coupling_taken_at": "Cd_Hf(+2)", "Sommerfeld_factor_at_300_K": 21.0}}, "hole_capture": {"reaction": "Cd_Hf(+1) + h⁺ → Cd_Hf(+2)", "centre": "repulsive", "energy_released_eV": {"HSE06": 0.23, "DD-r²SCAN": 0.73, "HISS": 0.79, "r²SCAN": -0.21}, "barrier_rests_on_an_extended_curve_in": "HSE06, DD-r²SCAN and HISS", "barrier_on_the_curves_eV": {"DD-r²SCAN": 0.04, "HISS": 0.06}, "Marcus's_barrier_eV": {"HSE06": 0.16, "DD-r²SCAN": 0.04, "HISS": 0.06, "r²SCAN": 0.22}, "absorbed_light_that_frees_the_carrier_eV": {"HSE06": 1.34, "DD-r²SCAN": 1.98, "HISS": 2.18, "r²SCAN": 0.12}, "direct_multiphonon_cross_section_at_300_K_cm²": {"HSE06": 8.3e-20, "DD-r²SCAN": 1.2e-17, "HISS": 4.7e-18, "r²SCAN": 3.2e-22}, "its_range_among_the_hybrids_in_decades": 2.2, "in_HSE06": {"coupling_eV_per_u½Å": 0.027, "coupling_taken_at": "Cd_Hf(+2)", "Sommerfeld_factor_at_300_K": 0.0014, "coefficient_at_300_K_cm³_per_s": 5.5e-13, "cross_section_cm²": {"150 K": 5.2e-22, "450 K": 8.4e-19}, "its_activation_energy_near_300_K_eV": 0.17}}, "agreement_between_methods": {"the_level_lies": {"in the gap's lower half": "HSE06, DD-r²SCAN and HISS", "outside the gap": "r²SCAN"}, "the_lower_barrier_on_the_curves_is": {"the hole's": "HSE06, DD-r²SCAN, HISS and r²SCAN"}, "the_electron's_capture_is": {"inverted": "HSE06, DD-r²SCAN, HISS and r²SCAN"}, "the_hole's_capture_is": {"not inverted": "HSE06, DD-r²SCAN, HISS and r²SCAN"}, "range_of_λ_among_the_hybrids_as_percent_of_its_mean": 24}, "atoms_in_HSE06": {"orbital_that_takes_the_carrier": "By Löwdin's projections at x = 0.5 and one k-point, which can make like atoms differ, it has 61% on O1 (mostly p) and 8% on O7 (mostly p), and 4% on the half of the atoms that is furthest from the defect.", "bonds_and_near_distances_that_change_most_Å_from_+2_to_+1": ["Hf2–O1 2.261 → 2.048", "O10–Hf2 2.127 → 2.280", "Hf1–O1 2.147 → 2.045", "O9–Hf4 2.323 → 2.231", "O6–Cd1 2.296 → 2.374", "Hf3–O7 2.192 → 2.122"], "columns": "atom | place at x = 0, in Å from the defect's middle | move to x = 1, in Å | moments at x = 0 and 1, in μB | Bader charges likewise", "nearest_atoms": ["Cd1 | 0.00 0.00 0.00 | 0.13 -0.06 0.02 | 0.04 0.03 | 1.39 1.38", "O1 | 1.90 -0.92 0.50 | 0.13 0.02 -0.05 | 0.79 0.04 | -0.81 -1.30", "O2 | -0.57 -1.50 -1.46 | 0.00 -0.01 0.00 | 0.00 0.00 | -1.36 -1.37", "O3 | -1.41 1.29 1.16 | 0.03 -0.03 -0.01 | 0.00 0.00 | -1.38 -1.38", "O4 | 1.30 1.77 -0.47 | -0.01 0.04 0.03 | 0.75 0.73 | -0.84 -0.86", "O5 | -0.99 -1.56 1.31 | 0.00 -0.01 0.01 | 0.01 0.00 | -1.36 -1.37", "O6 | -1.01 1.20 -1.68 | 0.02 -0.02 0.01 | 0.01 0.01 | -1.37 -1.38", "Hf1 | 2.77 -0.37 2.38 | -0.04 -0.04 -0.08 | 0.00 0.00 | 2.76 2.76", "O7 | 1.50 -1.90 2.86 | -0.01 -0.01 0.07 | 0.08 0.00 | -1.31 -1.35", "O8 | 1.34 -3.52 -0.60 | -0.01 -0.03 -0.03 | 0.02 0.00 | -1.35 -1.36", "O9 | 3.66 1.15 1.05 | 0.07 0.06 0.01 | 0.03 0.00 | -1.40 -1.41", "Hf2 | 3.13 -2.58 -0.40 | -0.08 0.11 0.05 | 0.01 0.00 | 2.78 2.77", "Hf3 | 2.19 -2.54 4.84 | -0.01 0.01 0.00 | 0.01 0.00 | 2.77 2.77", "O10 | 4.15 -4.04 -1.58 | 0.01 -0.01 0.00 | 0.00 0.00 | -1.40 -1.41", "Hf4 | 4.91 2.25 2.67 | -0.01 -0.01 -0.01 | 0.00 0.00 | 2.77 2.77"]}, "curves_in_HSE06": {"columns": "x | Q in u½Å | the cell's energy in eV above its own minimum, of Cd_Hf(+2) | of Cd_Hf(+1). Brackets mark a point that the curve leaves out, as one charge's electrons are changing their state there or before it, and a dash one that wasn't obtained.", "points": ["-1.79 | -5.68 | 2.606 | –", "-1.33 | -4.20 | 1.405 | –", "-0.88 | -2.78 | 0.605 | –", "-0.44 | -1.40 | 0.152 | (1.365)", "0.00 | 0.00 | 0.000 | 0.826", "0.25 | 0.79 | 0.046 | 0.497", "0.50 | 1.58 | 0.172 | 0.231", "0.75 | 2.38 | (0.335) | 0.060", "1.00 | 3.17 | (0.387) | 0.000", "1.38 | 4.39 | (0.530) | 0.157", "1.74 | 5.53 | (0.968) | 0.620", "2.10 | 6.65 | (1.741) | 1.422", "2.45 | 7.77 | (2.914) | 2.625"]}, "host_crystal": {"primitive_cell_Å": ["5.1136 0.0000 -0.0068", "0.0000 5.1816 0.0000", "-0.8647 0.0000 5.2237"], "supercell_matrix": [[-1, 2, -1], [1, 2, 1], [2, -1, -1]], "nearest_image_Å": 12.4, "means_over_directions_in_r²SCAN": {"optical_permittivity": 4.55, "static_permittivity": 17.6, "mean_longitudinal_optical_phonon_meV": 83}, "masses_of_one_band_and_valley_in_HSE06": {"electron": {"density_of_states": 1.6, "harmonic_mean": 1.3}, "hole": {"density_of_states": 3.1, "harmonic_mean": 2.7}}}, "notes_on_the_results": {"notes_with_values_in_HSE06_unless_they_name_another_method": ["The search for starts, in HSE06 or r²SCAN, met a state a little under its own lowest Cd_Hf(+2), at this charge or another, in which the host had rearranged further or another defect had formed. That state wasn't taken as a start.", "The search for starts, in HSE06 or r²SCAN, met a state a little under its own lowest Cd_Hf(+1), at this charge or another, in which the host had rearranged further or another defect had formed. That state wasn't taken as a start.", "In HSE06 and HISS the carrier changes its orbital on the defect between the minima. The curves keep to one orbital, so barriers beyond that change are less sure.", "In r²SCAN the level lies outside the gap, so one of the two charges would give up its carrier to a band.", "In r²SCAN the carrier's orbital reaches across much of the cell, so its values may depend on the cell's size.", "With no defect, this host traps two holes in HSE06 as an O–O bond, and this level is little deeper than that, if at all. "]}, "run_times": ["HSE06 relaxation and search for lower electronic states in our DFT code, 3 runs (144 atoms): 38 to 43 s each on one H200.", "HSE06 in our DFT code: both charges' relaxations, the points of both curves, and the searches for lower electronic states (144 atoms): 286 s on one H200.", "HSE06 relaxation of the perfect supercell, and band edges in the primitive cell, in our DFT code (144 atoms): 19 s on one H200.", "HSE06 electron–phonon couplings with the band edges in our DFT code (144 atoms): 119 s on one H200.", "DD-r²SCAN in our DFT code: both charges' relaxations, the points of both curves, and the searches for lower electronic states (144 atoms): 401 s on one H200.", "DD-r²SCAN relaxation of the perfect supercell, and band edges in the primitive cell, in our DFT code (144 atoms): 17 s on one H200.", "HISS in our DFT code: both charges' relaxations, the points of both curves, and the searches for lower electronic states (144 atoms): 414 s on one H200.", "HISS relaxation of the perfect supercell, and band edges in the primitive cell, in our DFT code (144 atoms): 49 s on one H200.", "r²SCAN in our DFT code: both charges' relaxations, the points of both curves, and the searches for lower electronic states (144 atoms): 1,036 s on 32 vCPUs (AMD EPYC).", "r²SCAN relaxation of the perfect supercell, and band edges in the primitive cell, in our DFT code (144 atoms): 20 s on 32 vCPUs (AMD EPYC)."]}